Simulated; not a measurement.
{"formula": "K4Mg2PbSn", "space_group": "Amm2", "property": "Mössbauer parameters", "of": {"nucleus": "119Sn"}, "method": {"name": "r²SCAN", "program": "dft", "known_error": "In our tests its isomer shifts missed 27 measured ones by 0.12 mm/s on average, and its splittings were typically a quarter off, and too large for tin(II)."}, "notes": ["The parameters are for atoms at rest. Velocities are for the γ ray of 23.87 keV. The splitting has the sign of eQVzz, for the excited level's tabulated quadrupole moment Q of −132 mb (Stone, IAEA, INDC(NDS)-0833, 2021).", "The isomer shift is against CaSnO₃ or SnO₂, from the density at the nucleus by a straight line that is fitted to the measured shifts of 27 sites. How well it ranks similar crystals hasn't been tested.", "Spin–orbit coupling is left out, which can move the gradients at and beside Pb and Sn. In our tests it moved some heavy elements' by next to nothing, and Bi's in Bi₂Se₃ by over half.", "The remaining notes are on the crystal's structure and ground state.", "Without spin–orbit coupling, the gap in r²SCAN of a compound of Pb, Bi or Po can be far wider than the real one, as it is in PbTe and Bi₂Te₃."], "structure": {"cell": {"a": 6.512, "b": 11.063, "c": 8.783}, "sites": [["K", "4d", 0, 0.1703, 0], ["K", "4e", 0.5, 0.172, 0.2743], ["Mg", "4c", 0.2509, 0, 0.6403], ["Pb", "2a", 0, 0, 0.3776], ["Sn", "2b", 0.5, 0, 0.8985]], "relaxed_in": "r²SCAN", "starting_structure": "a calculated one from the Open Quantum Materials Database"}, "values": {"sites": {"Sn": {"isomer_shift_mm_per_s": 2.07, "quadrupole_splitting_mm_per_s": -0.2, "Vzz_1e21_V_per_m2": 2.24, "asymmetry": 0.64, "Vzz_axis": "along c"}}}, "ground_state": {"method": "r²SCAN", "program": "dft", "energy_above_hull_meV_per_atom": 0, "magnetic_order": "none"}, "notes_on_the_results": {"notes": ["By Löwdin's projections, Sn's valence shell holds 1.74 s and 4.08 p electrons, of which the p orbital along the axis of Vzz holds 1.31 electrons, and the two across it 1.39 each on average. These counts move charge from anions to cations, so they compare only between sites with like neighbours, and to about 0.03 electron. In our tests an imbalance of under 0.2 electron followed the gradient poorly. In a few test crystals an s electron was worth about +3.6 mm/s of shift, and a p electron −0.4."]}, "run_times": {"this_property": ["r²SCAN single point with electric field gradients (8 atoms, 144 k-points): 29 s on 4 vCPUs (Intel Xeon).", "r²SCAN single point (8 atoms, 144 k-points): 36 s on 4 vCPUs (Intel Xeon).", "Together these used 4.3 vCPU-minutes."]}}